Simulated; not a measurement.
{"formula": "Rb2Na4Co2O5", "space_group": "P4_2/mnm", "property": "dielectric response", "method": {"name": "r²SCAN+U (U = 2.3 eV on Co) finite displacements for the vibrations and the Born charges, by forces and Berry phases, and HSE06 perturbation theory for the electronic permittivity, at 0 K, in its magnetic order and averaged over that order's domains", "program": "dft", "known_error": "In our tests of this method on magnetic insulators in which HSE06 gave a value, most of them with a U, the electronic permittivity was typically 5% from the measured one (12 crystals, whose mean errors reached 10%), and the static one typically 7% (15, many measured at room temperature, whose mean errors reached 21%)."}, "notes": ["Perturbation theory here doesn't take r²SCAN with spin, so the electronic permittivity is HSE06's, on the same structure.", "The indices and the reflectance, at normal incidence, hold well below the gap and above the vibrations, and the polarisability is by Clausius and Mossotti's relation. A single permittivity is a mean over directions, and the single index and the reflectance follow from the mean electronic permittivity. The principal indices are listed lowest first, and the birefringence is their spread.", "Tensors have x along a and y in the plane of a and b, and a Born tensor is that of the atom at its site's listed position, with a row for each direction of the field. An element's sites are numbered in the structure's order.", "The listed frequencies are harmonic, at Γ and transverse, with each degenerate set given once. Stability away from Γ wasn't calculated.", "The remaining notes are on the crystal's structure and ground state.", "In our tests on oxides, the gap in r²SCAN with a U missed measured ones by 0.5 eV on average, and was about as often too wide as too narrow.", "r²SCAN+U can choose the wrong magnetic order, or give one to a crystal that really has none."], "caution": "Some of these results are doubtful; see the notes after them.", "structure": {"cell": {"a": 6.44, "c": 10.134}, "sites": [["Rb", "4f", 0.304, 0.304, 0], ["Na", "4d", 0, 0.5, 0.25], ["Na", "4e", 0, 0, 0.2234], ["Co", "4g", 0.2098, 0.7902, 0], ["O", "2a", 0, 0, 0], ["O", "8j", 0.2213, 0.2213, 0.3322]], "relaxed_in": "r²SCAN+U (U = 2.3 eV on Co)", "starting_structure": "a measured one from the Crystallography Open Database"}, "values": {"static_permittivity": 12.3, "electronic_permittivity": 3.1, "ionic_permittivity": 9.2, "refractive_index": 1.76, "principal_refractive_indices": [1.756, 1.756, 1.773], "birefringence": 0.016, "reflectance_below_the_gap": 0.076, "electronic_polarisability_Å3_per_formula_unit": 20.7, "static_permittivity_tensor": [[8.27, 0, 0], [0, 8.27, 0], [0, 0, 20.4]], "electronic_permittivity_tensor": [[3.08, 0, 0], [0, 3.08, 0], [0, 0, 3.14]], "born_charges_e": [{"site": "Rb", "mean": 1.17, "tensor": [[1.25, 0.11, 0], [0.11, 1.25, 0], [0, 0, 1.03]]}, {"site": "Na1", "mean": 1.06, "tensor": [[1.07, -0.12, 0], [0.12, 1.07, 0], [0, 0, 1.05]]}, {"site": "Na2", "mean": 0.99, "tensor": [[0.94, 0.05, 0], [0.05, 0.94, 0], [0, 0, 1.08]]}, {"site": "Co", "mean": 1.4, "tensor": [[0.54, -1.12, 0], [-1.12, 0.54, 0], [0, 0, 3.12]]}, {"site": "O1", "mean": -1.98, "tensor": [[-2.07, 0.86, 0], [0.86, -2.07, 0], [0, 0, -1.78]]}, {"site": "O2", "mean": -1.82, "tensor": [[-1.38, -0.29, -0.45], [-0.29, -1.38, -0.45], [-0.16, -0.16, -2.69]]}], "infrared_active_frequencies_cm-1": [41, 61, 99, 115, 142, 151, 170, 203, 205, 217, 226, 240, 263, 282, 340, 568, 612, 673], "permittivity_that_each_adds": [4.31, 0.01, 0.68, 0.85, 0.02, 0.13, 0.66, 0.08, 0.09, 0.11, 0.25, 0.57, 0.28, 0.3, 0.32, 0.2, 0.31, 0.02], "other_optical_frequencies_cm-1": [9, 52, 61, 64, 77, 82, 91, 107, 107, 117, 120, 147, 158, 171, 173, 178, 182, 187, 199, 205, 209, 211, 229, 248, 250, 252, 275, 281, 283, 298, 304, 365, 618, 618, 653, 673], "highest_polar_longitudinal_frequency_cm-1": 716}, "ground_state": {"method": "r²SCAN+U", "program": "dft", "energy_above_hull_meV_per_atom": 0, "magnetic_order": "antiferromagnetic"}, "notes_on_the_results": {"notes": ["Of the 9.20 that the ions add to the mean permittivity, 4.31 comes from the vibration at 41 cm⁻¹ (kinetic energy 57% Rb, 25% Co and 16% O) and 0.85 from that at 115 cm⁻¹ (91% Na). The polar vibrations' mean frequency, weighted by what each adds and taken over inverse squares, is 57 cm⁻¹.", "The lowest optical vibration's kinetic energy is 75% Rb and 12% Co, and the highest one's 96% O.", "The lowest frequency is too near zero to tell whether the crystal would distort, since for such a vibration a real one under 20 cm⁻¹ can't be told from an imaginary one.", "The structure's symmetry forbids piezoelectricity.", "For comparison, the crystal was relaxed again and calculated wholly in PBEsol, with a U of 3.32 eV on Co. Its volume there is 0.8% smaller. Its gap on the k-mesh is then 1.93 eV. That gives a mean electronic permittivity of 3.61 and a static one of 13.8, with the lowest vibration at 19 cm⁻¹. That relaxation, and any run in PBEsol with phonons or Berry phases, count in this record's times, but not in its values."]}, "run_times": {"this_property": ["r²SCAN+U finite-difference Γ-point phonons with their ground state (26 atoms, 36 k-points, spin-polarised): 16 min on 16 vCPUs (AMD EPYC).", "r²SCAN+U single point with Berry-phase polarisation, 23 runs (26 atoms, 75 k-points, spin-polarised): 27 to 78 s each on 16 vCPUs (AMD EPYC), summing to 20 min.", "HSE06 single point (26 atoms, 18 k-points, spin-polarised): 5.5 min on 16 vCPUs (AMD EPYC).", "HSE06 DFPT permittivity and Born charges with their ground state (26 atoms, 18 k-points, further k-points of its own for the field's response, spin-polarised): 6.2 min on 32 vCPUs (AMD EPYC).", "PBEsol+U single point, 2 runs (26 atoms, 36 k-points, spin-polarised): 33 to 38 s each on 4 vCPUs (AMD EPYC).", "PBEsol+U single point (26 atoms, 96 k-points, spin-polarised): 23 s on 16 vCPUs (AMD EPYC).", "PBEsol+U search for the lowest filling of the orbitals (26 atoms, 8 k-points, spin-polarised, light settings): 51 s on 4 vCPUs (AMD EPYC).", "PBEsol+U relaxation (26 atoms, 36 k-points, spin-polarised, 6 steps): 28 s on 16 vCPUs (AMD EPYC).", "PBEsol+U single point with band energies, 2 runs (26 atoms, 96 k-points, spin-polarised): 26 s (bands at 5 k-points) and 34 s (bands at 38 k-points) on 16 vCPUs (AMD EPYC).", "PBEsol+U DFPT Γ-point phonons, permittivity and Born charges with their ground state (26 atoms, 36 k-points, further k-points of its own for the field's response, spin-polarised): 4.3 min on 16 vCPUs (AMD EPYC).", "Together these used 16 vCPU-hours."]}}